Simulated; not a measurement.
{"formula": "Ba6Te3SeS2", "space_group": "C2/m", "property": "point defect", "of": {"defect": "S on Te's site", "site": ["Te", "4g", 0, 0.3351, 0]}, "method": {"name": "r²SCAN+rVV10 supercell at one k-point, searched from several starting structures in PBEsol, relaxed in VASP, given its energies by single points in our DFT code, corrected for its size, and set against HSE06's band edges", "program": "VASP 6.6.1 for the supercells' structures, with our DFT code for their energies, our DFT code for the band edges and the permittivity, and pydefect 0.10.1 for the correction", "known_error": "This sort of defect wasn't checked systematically, but donors' levels deeper than 0.1 eV were 0.4 eV from measured ones on average, and anion vacancies' 0.6 eV; formation energies were 0.5 eV off for Schottky and Frenkel pairs, nearly all in halides, and a like calculation of neutral oxygen vacancies was 0.8 eV off. All those tests but the oxygen vacancies' had VASP's energies for the supercells, and not our DFT code's. The cells weren't relaxed again in our DFT code, which would usually change the energies only slightly."}, "notes": ["Charges from +2 to −2 were calculated, in a supercell of 48 atoms whose images lie 12.6 Å apart. There, at one mean-value k-point, away from Γ, VASP relaxed 18 defect structures with PBEsol, and then, with r²SCAN+rVV10, the best at each charge that the defect held. A relaxation stops, often at its first step in the second functional, once it is predicted to gain under 4 meV more in the first or 8 meV in the second, and that gain is counted. One that runs out of steps may have up to 50 meV left. The size correction (after Kumagai and Oba) uses a static permittivity of 12.1 to 12.3 by axis. Of two sites it is on the one that is lowest at a charge of 0, by 0.00 eV in PBEsol. Its other charges were started only there, and on another site its levels may differ.", "An electron that might trap itself beside it wasn't sought. Only the nearest neighbours are listed, so longer bonds may be left out.", "The remaining notes are on the crystal's structure and ground state.", "The gap in r²SCAN+rVV10 is typically 20 to 30% too narrow, by our tests.", "With spin–orbit coupling a gap in r²SCAN+rVV10 is usually too narrow, so it needn't be nearer the real one than the gap without."], "caution": "Some of these results are doubtful; see the notes after them.", "values": {"host_band_gap_eV": 2.35, "stable_charges": [0], "transition_levels": [], "formation_energy_with_fermi_level_at_valence_band_top_eV": {"0": 0.15}, "formation_energy_with_fermi_level_in_mid_gap_eV": 0.15, "growth_for_these_energies": {"favours_the_defect": "most", "chemical_potentials_from_elements_at_0_K_eV": {"S": -4.9, "Te": -4.23}, "in_equilibrium_with": ["the phases into which the crystal would decompose, in its place", "solid BaS from the Materials Project", "solid BaTe from the Materials Project"]}}, "structure": {"cell": {"a": 8.233, "b": 14.259, "c": 8.277, "beta": 109.37}, "sites": [["Ba", "4i", 0.2376, 0, 0.729], ["Ba", "8j", 0.246, 0.3306, 0.73], ["Te", "2a", 0, 0, 0], ["Te", "4g", 0, 0.3351, 0], ["Se", "2d", 0, 0.5, 0.5], ["S", "4h", 0, 0.167, 0.5]], "relaxed_in": "r²SCAN+rVV10", "starting_structure": "a calculated one from the Alexandria database"}, "ground_state": {"method": "r²SCAN+rVV10", "program": "our DFT code", "energy_above_hull_meV_per_atom": 26, "magnetic_order": "none"}, "notes_on_the_results": {"notes": ["Aligned by the mean electrostatic potential, HSE06's valence-band top lies 0.28 eV below r²SCAN+rVV10's, and its conduction-band bottom 0.24 eV above r²SCAN+rVV10's, whose gap is 1.83 eV with the supercell's settings. These values leave out spin–orbit coupling, which narrows the ground state's gap by 0.23 eV. Unless it is said below, a deep level stays put while those edges move, so its depth changes by that edge's shift.", "The formation energies and levels are from single points in our DFT code with r²SCAN+rVV10, at the same k-point, on the structures that VASP relaxed: the perfect cell's and the defect's at charges of +2 and 0. The elements' energies are our DFT code's too, as the chemical potentials are. The structures, the spins and the orbitals that decide which states count are VASP's. So are r²SCAN's own gap and band edges above.", "The defect is neutral at every Fermi level, with no level in the gap.", "At a charge of 0, it has 6 Ba at 3.27 to 3.33 Å, where Te had 6 Ba at 3.44 to 3.48 Å.", "These energies put the crystal 26 meV per atom above its competing phases of other formulas, which is within the functional's error, so it is taken as level with them, which narrows the chemical potentials' range or fixes them.", "With the Fermi level at the valence-band top, the formation energy is 2.02 eV at a charge of +2. By these runs that charge is never stable, and in a larger cell the defect may not keep it."]}, "run_times": {"this_property": ["Our DFT code, r²SCAN single point, 2 runs (12 atoms): 15 s (3×3×3 k-mesh) and 36 s (100 k-points) on 4 vCPUs (AMD EPYC).", "Our DFT code, r²SCAN single point with band energies, 3 runs (12 atoms, 3×3×3 k-mesh): from 11 s (bands at 47 k-points) to 21 s (bands at 75 k-points) on 16 vCPUs (AMD EPYC), summing to 43 s.", "Our DFT code, HSE06 single point with band energies (12 atoms, 3×3×3 k-mesh, bands at 3 k-points): 3.8 min on 16 vCPUs (Intel Xeon).", "Our DFT code, r²SCAN single point with band energies (12 atoms, 36 k-points, bands at 4 k-points): 29 s on 4 vCPUs (Intel Xeon).", "Our DFT code, r²SCAN DFPT Γ-point phonons, permittivity and Born charges with their ground state (12 atoms, 32 k-points, further k-points of its own for the field's response): 98 s on 16 vCPUs (Intel Xeon).", "pydefect, finite-size charge corrections, 19 runs: 2 to 3 s each on 4 vCPUs, summing to 47 s.", "Our DFT code, r²SCAN+rVV10 single point, 3 runs (48 atoms, 1 k-point): from 28 s (charged cell) to 58 s on 4 vCPUs (Intel Xeon), summing to 2.0 min.", "Our DFT code, r²SCAN+rVV10 single point with band energies (12 atoms, 36 k-points, bands at 4 k-points): 42 s on 4 vCPUs (Intel Xeon).", "Its runs, timed or not, include those on the perfect crystal, and any on an element, but not those behind its hull of competing phases."]}}